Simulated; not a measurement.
{"formula": "CsIO3", "space_group": "R3m", "property": "an insulator's quasiparticle gap, as photoemission measures it", "method": {"name": "a repeat of G₀W₀, starting from the crystal as relaxed in r²SCAN", "program": "VASP 6.6.1", "settings": {"start": "r²SCAN"}, "as_run": ["G₀W₀ was repeated only on a coarser k-mesh and with the smaller bases, with no estimate of the repeat's own error. The corrections for finer meshes and for the largest basis are our DFT code's in both results, and are unchecked."], "by_quantity": ["band gap, least direct gap: G₀W₀ from r²SCAN"], "the_first_calculation_in_general": "One step of many-body perturbation theory corrects a starting functional's band edges for screened exchange and correlation. Excitons, phonons and spin–orbit coupling, which usually lower absorption edges, are left out. Started from r²SCAN it averaged 0.1 eV above 24 simple solids' measured gaps, and started from HSE06 0.3, scattering by 0.2. From r²SCAN, shallow filled d levels left gaps too narrow, by 1.4 eV in CuCl and 0.5 in ZnO, probably partly because our basis is incomplete. Our DFT code calculates the quasiparticle levels. Our own scripts extrapolate them in plane waves and k-points, interpolate the corrections onto the crystal's denser bands, and for heavy atoms may estimate spin–orbit coupling from its effect in r²SCAN."}, "notes": ["VASP repeated G₀W₀ from r²SCAN on the ground state's structure, with its own PAW files, on 32 k-points. VASP also repeated the runs that extrapolate the basis, up to a cutoff of 260 eV in the screening, on a coarse mesh. The corrections for finer meshes and higher cutoffs are our DFT code's."], "caution": "Some of these results are doubtful; see the notes after them.", "structure": {"cell": {"a": 6.632, "c": 8.122}, "sites": [["Cs", "3a", 0, 0, 0], ["I", "3a", 0, 0, 0.4823], ["O", "9b", 0.1399, 0.8601, 0.3787]], "relaxed_in": "r²SCAN", "starting_structure": "a calculated one from the Open Quantum Materials Database"}, "values": {"band_gap_by_G₀W₀_from_r²SCAN_in_eV": 5.52, "least_direct_gap_by_G₀W₀_from_r²SCAN_in_eV": 5.52, "excess_of_the_least_direct_gap_over_the_band_gap_by_G₀W₀_from_r²SCAN_in_eV": 0}, "notes_on_the_results": {"notes": ["Band gap by G₀W₀: 5.52 eV with VASP's runs in place of those of our DFT code, against 5.50 from our DFT code alone.", "G₀W₀ was repeated only on a coarser k-mesh and with the smaller bases, with no estimate of the repeat's own error. The corrections for finer meshes and for the largest basis are our DFT code's in both results, and are unchecked."]}, "run_times": {"this_calculation": ["VASP, G₀W₀@r²SCAN quasiparticle energies with their ground state, 4 runs (5 atoms): from 50 s (4 k-points, 256 bands, 100 eV screening cutoff) to 2.6 min (32 k-points, 256 bands, 100 eV screening cutoff) on 16 vCPUs, summing to 5.8 min."]}}